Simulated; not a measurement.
{"formula": "Li3ReH6", "space_group": "Cmc2_1", "property": "Bader charges", "method": {"name": "r²SCAN, with Bader's analysis of the density", "program": "our DFT code", "known_error": "In our tests on over 100 crystals, our DFT code's and VASP's mean charges of an element differed by 0.01 e in the median, and by about 0.3 e at most, in perchlorates, where our DFT code's match a calculation with all the electrons."}, "notes": ["Sites are numbered by element in the order of the structure's list, and are given only where an element's atoms differ by 0.05 e or more.", "A Bader charge is not an oxidation state: in a salt it's usually smaller, and in an alloy it also counts how the atoms share the space.", "Our own script averages the atoms' charges, and gives any maximum of the density on a bond between two like atoms of a non-metal or metalloid to those atoms.", "The values leave out spin–orbit coupling.", "The remaining notes are on the crystal's structure and ground state.", "The gap in r²SCAN is typically 20 to 30% too narrow, by our tests."], "values": {"mean_charges_e": {"Li": 0.88, "Re": 0.56, "H": -0.53}, "charges_of_unlike_sites_e": {"H1": -0.62, "H2": -0.48, "H3": -0.53, "H4": -0.52}, "mean_basin_volumes_Å3": {"Li": 3.4, "Re": 18.1, "H": 8.2}}, "structure": {"cell": {"a": 8.83, "b": 7.142, "c": 4.927}, "sites": [["Li", "4a", 0, 0.0337, 0], ["Li", "8b", 0.1783, 0.3432, 0.1084], ["Re", "4a", 0, 0.3298, 0.5817], ["H", "4a", 0, 0.1946, 0.2925], ["H", "4a", 0, 0.4407, 0.9182], ["H", "8b", 0.1108, 0.1666, 0.7394], ["H", "8b", 0.1889, 0.3856, 0.5369]], "relaxed_in": "r²SCAN", "starting_structure": "a calculated one from the Alexandria database"}, "ground_state": {"method": "r²SCAN", "program": "our DFT code", "energy_above_hull_meV_per_atom": 27, "magnetic_order": "none"}, "run_times": {"this_property": ["Our DFT code, r²SCAN single point with Bader charges (20 atoms, 240 k-points): 36 s on 4 vCPUs (Intel Xeon)."]}}